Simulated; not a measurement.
{"formula": "Ge7Si25", "space_group": "P1", "property": "point defect", "of": {"defect": "Al on Ge's site", "site": ["Ge", "1a", 0.9951, 0.9949, 0.2534]}, "method": {"name": "HSE06 supercell at one k-point, with the atoms held where r²SCAN left them after a search in PBEsol, and corrected for its size", "program": "VASP 6.6.1, with our DFT code for the band gap and the permittivities, and pydefect 0.10.1 for the correction", "known_error": "Only two deep acceptors' levels were checked, which were 0.06 and 0.13 eV deeper than measured."}, "notes": ["Only the nearest neighbours are listed, so longer bonds may be left out.", "A shallow level's depth isn't the hybrid's own, since the model takes its mass and permittivity from the study in r²SCAN."], "caution": "Some of these results are doubtful; see the notes after them.", "structure": {"cell": {"a": 6.721, "b": 6.722, "c": 15.523, "alpha": 90, "beta": 90, "gamma": 70.53}, "sites": [["Ge", "1a", 0, 0, 0], ["Ge", "1a", 0.0003, 0.5004, 0.1248], ["Ge", "1a", 0.3725, 0.873, 0.7513], ["Ge", "1a", 0.3789, 0.8723, 0.2521], ["Ge", "1a", 0.8712, 0.3775, 0.2544], ["Ge", "1a", 0.8729, 0.3722, 0.751], ["Ge", "1a", 0.9951, 0.9949, 0.2534], ["Si", "1a", -0.0001, 0.4999, 0.3804], ["Si", "1a", -0.0005, 0.4994, 0.625], ["Si", "1a", -0.0003, 0.4998, 0.8767], ["Si", "1a", 0.3733, 0.3736, 0.3782], ["Si", "1a", 0.373, 0.3732, 0.6259], ["Si", "1a", 0.3732, 0.3735, 0.8771], ["Si", "1a", 0.3729, 0.8734, 0.5022], ["Si", "1a", 0.3786, 0.8727, 0.0012], ["Si", "1a", 0.3792, 0.3729, 0.1258], ["Si", "1a", 0.4953, 0.4953, 0.2525], ["Si", "1a", 0.4949, 0.4948, 0.7514], ["Si", "1a", 0.5003, 0.0002, 0.1249], ["Si", "1a", 0.4998, -0.0002, 0.3795], ["Si", "1a", 0.4995, -0.0004, 0.625], ["Si", "1a", 0.4999, -0.0003, 0.8775], ["Si", "1a", 0.5, 0.4998, 0.0009], ["Si", "1a", 0.4995, 0.4995, 0.5021], ["Si", "1a", 0.8705, 0.8768, 0.1257], ["Si", "1a", 0.8716, 0.3773, 0.9991], ["Si", "1a", 0.8722, 0.8719, 0.3808], ["Si", "1a", 0.8722, 0.8718, 0.8747], ["Si", "1a", 0.8733, 0.3726, 0.5026], ["Si", "1a", 0.8728, 0.8726, 0.6259], ["Si", "1a", 0.9948, 0.9947, 0.7506], ["Si", "1a", 0.9995, 0.9994, 0.503]], "relaxed_in": "r²SCAN", "starting_structure": "a calculated one from the Open Quantum Materials Database"}, "values": {"host_band_gap_eV": 1.06, "stable_charges": [0, -1], "transition_levels": [{"charges": "0/-1", "above_valence_band_eV": 0.03, "below_conduction_band_eV": 1.03, "kind": "shallow acceptor"}]}, "ground_state": {"method": "r²SCAN", "program": "our DFT code", "energy_above_hull_meV_per_atom": 6, "magnetic_order": "none"}, "notes_on_the_results": {"notes": ["Charges from +1 to −1 were calculated, in a supercell of 96 atoms whose images lie 11.0 Å apart. There, at one mean-value k-point, away from Γ, VASP relaxed eight defect structures with PBEsol, and then, with r²SCAN, the best at each charge that the defect held. A relaxation stops, often at its first step in the second functional, once it is predicted to gain under 4 meV more in the first or 8 meV in the second, and that gain is counted. One that runs out of steps may have up to 50 meV left. The size correction (after Kumagai and Oba) uses a static permittivity of 12.3. Of three sites it is on the one that is lowest at a charge of −1, by 0.03 and 0.08 eV in PBEsol. Its other charges were started only there, and on another site its levels may differ. Of the seven sites that Ge has, only three were calculated.", "VASP then ran HSE06 on two of the defect's structures and on the perfect cell, with the atoms held. Those are the states that were stable in r²SCAN or might become so, and the hybrid hasn't tested any other charge. The valence-band top is the perfect cell's highest level, moved by r²SCAN's step from its k-point to the true top, and the gap of 1.1 eV is HSE06's by our DFT code.", "As the Fermi level rises through the gap, the defect's charge goes from 0 to −1. (0/−1) is shallow: no deeper state of its hole was found, and a hydrogen-like model with a calculated band mass of 0.32 free-electron masses binds it by roughly 0.029 eV. No positive state was found to be stable in the gap.", "Counting from the valence-band top, the study from r²SCAN's energies, in the same gap, has (0/−1) shallow, about 0.029 eV from the valence-band top by a hydrogen-like model.", "At a charge of −1, it has 2 Si at 2.41 Å and 2 Ge at 2.43 Å, where Ge had 2 Si at 2.39 Å and 2 Ge at 2.43 Å.", "In HSE06 some of the charge is in a band at a charge of 0, so that state is left out.", "These further numbers aren't settled. A state at a charge of 0 isn't counted, since some of the charge is in a band. If it is counted, then by HSE06's own states, at 0 and −1, (0/−1) lies 0.14 eV above the valence-band top. The energy of so spread a hole depends on the cell. At its one k-point, the perfect crystal's highest filled level lies 0.14 eV below the valence-band top, and the hole gains up to 0.07 eV by exchange with itself.", "The remaining notes are on the crystal's structure and ground state.", "At its size, the gap in r²SCAN is typically 20 to 40% too narrow, by our tests, and can be under half the real one."]}, "run_times": {"this_property": ["Our DFT code, r²SCAN single point (32 atoms, 18 k-points): 12 s on 16 vCPUs (AMD EPYC).", "Our DFT code, HSE06 single point with band energies (32 atoms, 18 k-points, bands at 4 k-points): 5.1 min on 32 vCPUs (AMD EPYC).", "Our DFT code, r²SCAN single point with band energies (32 atoms, 40 k-points, bands at 4 k-points): 24 s on 16 vCPUs (AMD EPYC).", "Our DFT code, r²SCAN DFPT Γ-point phonons, permittivity and Born charges with their ground state (32 atoms, 32 k-points, 147-point k-mesh for the density and further k-points of its own for the field's response): 22 min on 16 vCPUs (AMD EPYC).", "pydefect, finite-size charge corrections, 8 runs: 1 to 4 s each on 4 vCPUs (AMD EPYC), summing to 20 s.", "Its runs, timed or not, include those on the perfect crystal, and the semilocal search for the defect's structures."]}}